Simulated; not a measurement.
{"formula": "LaFeC2", "space_group": "P4_1", "property": "plasma frequency and Fermi velocity", "method": {"name": "r²SCAN", "program": "The DFT code and BoltzTraP2 26.3.1", "known_error": "In our tests on 28 metals, its plasma frequencies missed the measured ones by 13% in the median and were mostly too high, most of all in the magnets Fe and FeSn, at 1.7 and 2.6 times the measured."}, "notes": ["BoltzTraP2 interpolated the bands from 816 irreducible k-points. The sums over the Fermi surface are at 300 K, without spin–orbit coupling. The plasma frequency is Drude's, unscreened. All electrons are taken to have one mean free path λ, which isn't calculated. Correlations that make electrons heavier are left out.", "These are the figures of the magnetic order that is given, and can change much with that order.", "The remaining notes are on the crystal's structure and ground state.", "r²SCAN puts the magnetic metals Cr, Fe and Co too low in energy beside many of their compounds, so one that has been made can seem unstable, most of all where that element is among its competing phases.", "r²SCAN can give a metal moments that are too large, or that the real one lacks, and can choose the wrong order."], "caution": "Some of these results are doubtful; see the notes after them.", "structure": {"cell": {"a": 3.896, "c": 14.724}, "sites": [["La", "4a", 0.149, 0.1551, 0], ["Fe", "4a", 0.3494, 0.3776, 0.3975], ["C", "4a", 0.1347, 0.3493, 0.6087], ["C", "4a", 0.3454, 0.3576, 0.5321]], "relaxed_in": "r²SCAN", "starting_structure": "a calculated one from the Alexandria database"}, "values": {"plasma_frequency_eV": 0.26, "rms_fermi_velocity_1e5_m_per_s": 1.29, "resistivity_times_mean_free_path_1e-16_ohm_m2": 987, "lowest_plasma_frequency_eV": 0.23, "highest_plasma_frequency_eV": 0.28, "resistivity_times_mean_free_path_along_best_axis_1e-16_ohm_m2": 917, "resistivity_times_mean_free_path_along_worst_axis_1e-16_ohm_m2": null}, "ground_state": {"method": "r²SCAN", "program": "dft", "energy_above_hull_meV_per_atom": 42, "magnetic_order": "antiferromagnetic"}, "notes_on_the_results": {"notes": ["The plasma frequency is 0.28 eV in the ab plane and 0.23 along c, with a root mean square of 0.26. On their own k-mesh, these sums have 0.022 states per eV and atom at the Fermi level.", "The resistivity times λ is 917 × 10⁻¹⁶ Ω m² in the ab plane and 1200 along c, with a harmonic mean of 987. A product of over 999 isn't given as a value, since it is only rough, and the k-mesh's noise can make it far too low.", "In this method it has few carriers, whose number rests on a slight overlap of the bands, so these figures are only rough.", "The remaining notes are on the crystal's structure and ground state.", "Another structure of this formula, one built by analogy in space group Amm2, lies 13 meV per atom below the crystal."]}, "run_times": {"this_property": ["r²SCAN single point with band energies, 6 runs (16 atoms, 400 k-points, spin-polarised): from 84 s (bands at 123 k-points) to 4.8 min (bands at 320 k-points) on 16 vCPUs, summing to 15 min.", "BoltzTraP2, band interpolation and Boltzmann transport, 3 runs (16 atoms, 12 bands): from 2 s (123 irreducible k-points) to 6 s (816 irreducible k-points) on 4 vCPUs (AMD EPYC), summing to 11 s.", "Together these used 4.1 vCPU-hours."]}}